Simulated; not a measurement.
{"formula": "Y3RuPd2", "space_group": "P4/mmm", "property": "Mössbauer parameters", "of": {"nucleus": "99Ru"}, "method": {"name": "r²SCAN", "program": "dft", "known_error": "In our tests its isomer shifts missed 11 measured ones by 0.06 mm/s on average, of a range of 1.9."}, "notes": ["The parameters are for atoms at rest. Velocities are for the γ ray of 89.4 keV. The coupling is eQVzz, for the excited level's tabulated quadrupole moment Q of +231 mb (Stone, IAEA, INDC(NDS)-0833, 2021).", "The isomer shift is against Ru metal, from the density at the nucleus by a straight line that is fitted to the measured shifts of 11 sites. Four of those are complex ions, which we calculated in salts of our own choice. We haven't compared this nucleus's calculated couplings with measured ones."], "values": {"sites": {"Ru": {"isomer_shift_mm_per_s": -0.1, "quadrupole_coupling_mm_per_s": 0.33, "Vzz_1e21_V_per_m2": 4.3, "asymmetry": 0, "Vzz_axis": "along c"}}}, "structure": {"cell": {"a": 3.44, "c": 10.516}, "sites": [["Y", "1a", 0, 0, 0], ["Y", "2g", 0, 0, 0.3423], ["Ru", "1d", 0.5, 0.5, 0.5], ["Pd", "2h", 0.5, 0.5, 0.1668]], "relaxed_in": "r²SCAN", "starting_structure": "a calculated one from the Alexandria database"}, "ground_state": {"method": "r²SCAN", "program": "dft", "energy_above_hull_meV_per_atom": 11, "magnetic_order": "none"}, "notes_on_the_results": {"notes": ["By Löwdin's projections, Ru's d orbitals hold 7.55 electrons, and dxy + dx²−y² − (dxz + dyz)/2 − dz² is −0.11, with z along the axis of Vzz. These counts move charge from anions to cations, so they compare only between sites with like neighbours, and to about 0.03 electron. A positive imbalance makes Vzz more positive, but uneven p orbitals, which aren't counted, often outweigh it."]}, "run_times": {"this_property": ["r²SCAN single point with electric field gradients (6 atoms, 3,240 k-points): 13 s on 16 vCPUs (AMD EPYC).", "r²SCAN single point with electric field gradients (6 atoms, 1,452 k-points): 23 s on 4 vCPUs (AMD EPYC).", "r²SCAN single point (6 atoms, 726 k-points): 17 s on 4 vCPUs (AMD EPYC).", "Together these used 6.1 vCPU-minutes."]}}